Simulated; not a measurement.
{"material": "amorphous Zr₅₉B₂₅Ti₁₆", "nominal_atomic_percent": {"B": 25.0, "Ti": 16.0, "Zr": 59.0}, "how_its_cells_were_made": "The learned potential PET-MAD-S 1.6 cooled 6 melts of about 100 atoms (starting temperature 3700 to 4100 K) at 100 to 110 K/ps, with its pressure corrected to DFT's, to 45% of their starting temperature, and then to 300 K in a few ps. VASP, in r²SCAN at one k-point, without spin, then relaxed each glass's atoms and volume at 0 K. So fast a quench leaves more disorder than a real glass has, and the composition may really crystallise or unmix.", "cell": "Number 4 of 6. One cell's values scatter about the glass's.", "atoms_in_the_cell": {"B": 26, "Ti": 16, "Zr": 60}, "structure": {"method": "A learned potential's quench, relaxed in r²SCAN by VASP.", "cubic_cell_side_angstrom": 12.191, "positions_angstrom": {"B": [[1.86, 1.48, 4.57], [2.38, 2.99, 10.82], [5.62, 4.7, 11.01], [9.03, 9.96, 6.76], [3.15, 9.86, 11.54], [6.8, 3.52, 4.99], [2.83, 3.85, 9.36], [2.59, 12.12, 4.6], [6.25, 0.92, 10.94], [10.14, 8.77, 3.54], [5.14, 4.01, 0.35], [2.43, 5.6, 9.13], [2.23, 6.57, 1.31], [5.47, 6.4, 10.7], [0.65, 7.99, 4.76], [11.29, 7.55, 4.12], [8.19, 3.04, 3.96], [3.71, 2.85, 8.17], [2.64, 6.68, 7.79], [5.11, 2.8, 4.83], [3.58, 10.14, 7.73], [2.82, 7.9, 2.33], [10.75, 2.35, 8.45], [0.77, 4.74, 4.94], [9.11, 1.81, 0.05], [1.96, 4.84, 1.66]], "Ti": [[3.51, 1.73, 6.1], [7.15, 2.88, 11.91], [5.76, 10.04, 8.34], [0.73, 10.89, 0.03], [5.32, 1.02, 0.84], [6.98, 9.0, 6.27], [4.23, 1.0, 3.43], [7.49, 4.73, 9.63], [4.55, 8.01, 6.91], [0.85, 6.23, 3.19], [7.52, 11.87, 6.94], [8.02, 1.15, 2.08], [12.07, 6.46, 6.18], [2.47, 10.77, 9.59], [1.64, 8.29, 12.12], [3.24, 2.99, 1.06]], "Zr": [[9.92, 1.33, 4.21], [4.69, 10.95, 5.66], [6.26, 10.88, 2.26], [2.82, 0.51, 11.64], [3.15, 5.33, 11.45], [1.72, 0.7, 2.19], [1.65, 1.62, 8.91], [12.04, 10.06, 9.28], [7.04, 5.82, 0.39], [5.12, 8.3, 3.72], [12.18, 2.58, 6.15], [9.48, 3.7, 1.7], [4.68, 8.04, 0.42], [4.74, 5.28, 8.61], [6.84, 7.53, 8.94], [8.74, 10.42, 9.16], [9.89, 3.39, 10.68], [2.84, 3.66, 3.95], [9.77, 10.64, 2.06], [8.12, 11.85, 11.93], [7.74, 8.37, 2.29], [2.75, 6.72, 5.03], [1.65, 11.72, 6.84], [4.27, 5.72, 2.28], [4.64, 0.27, 8.47], [10.74, 9.11, 11.79], [9.8, 6.44, 10.74], [4.7, 2.62, 10.4], [6.77, 1.05, 4.73], [2.29, 9.74, 4.37], [7.98, 1.32, 9.31], [2.13, 4.4, 7.04], [10.53, 0.05, 7.26], [10.21, 4.89, 7.93], [5.08, 5.25, 5.21], [5.33, 10.85, 11.14], [10.38, 4.68, 4.55], [0.51, 2.71, 0.01], [5.93, 2.79, 7.22], [0.22, 9.04, 2.44], [7.61, 5.5, 3.57], [0.38, 4.09, 9.58], [1.62, 8.77, 7.14], [11.08, 0.56, 10.32], [11.25, 9.58, 5.59], [10.96, 0.92, 1.31], [8.49, 10.56, 4.5], [9.15, 7.44, 5.29], [0.08, 12.02, 4.22], [7.35, 5.51, 6.78], [0.09, 5.7, 0.29], [0.53, 7.03, 9.38], [10.11, 6.82, 1.96], [3.62, 8.0, 9.66], [9.99, 8.0, 8.09], [6.0, 3.29, 2.59], [8.86, 2.75, 6.54], [7.7, 8.69, 11.5], [3.32, 10.38, 1.67], [0.2, 3.28, 2.95]]}}, "density": {"method": "The volume that VASP's r²SCAN gave after the learned potential's quench.", "known_error": "Against 31 measured amorphous metals it was 3% high on average, and its root-mean-square error in a change was 9%.", "g_per_cm3": 5.98}, "resistivity": {"method": "Calculated by the Kubo–Greenwood formula, in r²SCAN without spin, by our plane-wave PAW DFT code, at 500 eV on a shifted 3×3×3 mesh. The formula's delta function is broadened to a half-width of 0.1 eV at 1/e of its height. The conductivity is averaged over the axes. The structure is VASP's relaxed one, with no thermal motion, so the temperature enters only by the Fermi function. Spin–orbit coupling, localisation beyond the cell, and a real sample's impurities, voids and surfaces are left out.", "known_error": "It narrowly missed our bar on 93 measured amorphous metals with under 40% of Mn, Fe and Co. It was about 10% low on average, and the root-mean-square error of the logarithm was 26% (32% among films), against 53% for one constant. By a split made afterwards, the 71 that are based on transition metals give 21% against 28%, with 83% of clearly different pairs in the right order, where our bar is 85%. All ten that measure over 300 µΩ cm came out at 0.4 to 0.7 of that. Only one of the 93 held nitrogen, and none was a boride or phosphide of an early transition metal.", "at_300_k_microohm_cm": 186.0, "at_other_broadenings_microohm_cm": {"0.05 eV": 187.0, "0.2 eV": 176.0, "0.4 eV": 170.0}, "notes_on_the_results": {"cautions": ["Among the checked alloys that were calculated at 100 to 200 µΩ cm, one constant did as well as this method (22%), so a small difference from another such alloy may not be real."]}}, "density_of_states": {"method": "Our sums over the same levels, in r²SCAN without spin, by our plane-wave PAW DFT code, each broadened by exp(−x²/s²) with s = 0.15 eV, and counting both spins.", "known_error": "It wasn't checked against measurements. A measured Sommerfeld coefficient is larger than the bare one, by the electrons' coupling to vibrations and spins.", "at_the_fermi_level_per_ev_and_atom": 0.87}, "run_times": ["r²SCAN ground state and Kubo–Greenwood sums in our DFT code (102 atoms): 296 s on 16 vCPUs (AMD EPYC)."]}